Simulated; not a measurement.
{"formula": "KFeAs2O7", "space_group": "P-1", "property": "orbital make-up of the electronic states", "method": {"name": "r²SCAN+U (U = 2.5 eV on Fe), with Löwdin's projections of the states", "program": "our DFT code", "known_error": "In our tests on eleven compounds of Cr to Ni, VASP's U, which acts on other orbitals than our DFT code's, gave the d states 1 to 9 points more of the valence edge, in one made the lowest empty state another band's, and moved the d states' centre up by up to 0.4 eV and the anion's p down by up to 0.6 in the five where those were compared, while another choice of orbitals often changes a share by 10 to 60% of itself."}, "notes": ["Our DFT code projects the states on free atoms' orbitals, made orthogonal by Löwdin's method, and our own script averages over energy, so counts and shares are approximate.", "A shell's centre is the mean energy of the middle 80% of its filled states, over all its element's atoms, and its marks are the means around their 10% and 90% points. Its count includes its share of the bonds, so a formally empty shell has one too.", "What a shell has below the lowest energy that is counted, as in the 2s bands of N, O and F, is left out, so its count can be short.", "Energies are from the valence-band top, and states are counted down to −12 eV, or −17 for K 3p and As 4s. A shell may have gaps between its marks, so its centre is a mean and needn't be a level. Weight in a distant band can pull a mark far out, and the centre too.", "The U lowers the filled states of the shell that it acts on and raises the empty ones, so these figures depend on its size.", "The shares of the highest filled and the lowest empty state are means over any states that are degenerate with them. Those within 0.3 eV can differ, since a flatter band nearby can outweigh that state.", "The rest of the states lies in shells that aren't named, such as most elements' outer s, or in no orbital, as between the atoms. Most metals' empty p shells aren't projected on, so their neighbours' counts and shares take in part of that weight.", "The remaining notes are on the crystal's structure and ground state.", "In our tests on oxides, the gap in r²SCAN with a U missed measured ones by 0.5 eV on average, and was about as often too wide as too narrow.", "r²SCAN+U can choose the wrong magnetic order, or give one to a crystal that really has none."], "structure": {"cell": {"a": 7.668, "b": 8.411, "c": 10.145, "alpha": 89.38, "beta": 89.68, "gamma": 73.73}, "sites": [["K", "2i", 0.1581, 0.4612, 0.1753], ["K", "2i", 0.1816, 0.9406, 0.3252], ["Fe", "2i", 0.234, 0.7342, 0.9069], ["Fe", "2i", 0.2335, 0.2289, 0.5995], ["As", "2i", 0.125, 0.6654, 0.6038], ["As", "2i", 0.1549, 0.1468, 0.9231], ["As", "2i", 0.4381, 0.3234, 0.8551], ["As", "2i", 0.4504, 0.7958, 0.6331], ["O", "2i", -0.0012, 0.7119, 0.9911], ["O", "2i", 0.0031, 0.2169, 0.5134], ["O", "2i", 0.0798, 0.7789, 0.7421], ["O", "2i", 0.1055, 0.181, 0.7633], ["O", "2i", 0.1063, 0.4746, 0.621], ["O", "2i", 0.1875, 0.9556, 0.9809], ["O", "2i", 0.2716, 0.4978, 0.8725], ["O", "2i", 0.3319, 0.9802, 0.5746], ["O", "2i", 0.3333, 0.2623, 0.419], ["O", "2i", 0.3498, 0.6535, 0.558], ["O", "2i", 0.3617, 0.6673, 0.0891], ["O", "2i", 0.366, 0.1827, 0.9562], ["O", "2i", 0.4478, 0.7592, 0.796], ["O", "2i", 0.4531, 0.2456, 0.702]], "relaxed_in": "r²SCAN+U (U = 2.5 eV on Fe)", "starting_structure": "a calculated one from the Materials Project"}, "values": {"filled_shells": {"K 3p": {"electrons_per_atom": 6.0, "centre_eV": -10.86, "lower_mark_eV": -10.9, "upper_mark_eV": -10.8}, "Fe 3d": {"electrons_per_atom": 5.6, "centre_eV": -5.44, "lower_mark_eV": -6.9, "upper_mark_eV": -1.6}, "As 4s": {"electrons_per_atom": 0.5, "centre_eV": -8.58, "lower_mark_eV": -9.5, "upper_mark_eV": -5.8}, "As 4p": {"electrons_per_atom": 1.2, "centre_eV": -4.6, "lower_mark_eV": -6.8, "upper_mark_eV": -2.1}, "O 2p": {"electrons_per_atom": 5.0, "centre_eV": -2.28, "lower_mark_eV": -6.1, "upper_mark_eV": -0.4}}, "shares_within_0.3_eV_of_the_valence_band_top_percent": {"O 2p": 90, "Fe 3d": 7, "As 4p": 1, "the rest": 2}, "shares_within_0.3_eV_of_the_conduction_band_bottom_percent": {"Fe 3d": 90, "O 2p": 7, "As 4p": 1, "As 4s": 1, "the rest": 1}, "shares_of_the_highest_filled_state_percent": {"O 2p": 87, "Fe 3d": 10, "the rest": 2}, "shares_of_the_lowest_empty_state_percent": {"Fe 3d": 89, "O 2p": 6, "As 4s": 2, "As 4p": 1, "the rest": 2}}, "ground_state": {"method": "r²SCAN+U", "program": "our DFT code", "energy_above_hull_meV_per_atom": 0, "magnetic_order": "ferrimagnetic"}, "notes_on_the_results": {"notes": ["The highest energy at which K 3p holds most of the states is −10.81 eV, and the next band begins 1.15 eV above that.", "The remaining notes are on the crystal's structure and ground state.", "Its opposed Fe moments are equal, as in an antiferromagnet, and it counts as ferrimagnetic only because no symmetry relates their sites."]}, "run_times": {"this_property": ["Our DFT code, r²SCAN+U single point with density of states (44 atoms, 36 k-points, 336-point k-mesh for the density of states, spin-polarised): 6.9 min on 16 vCPUs (AMD EPYC)."]}}